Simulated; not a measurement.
{"formula": "Cu2TiSn", "space_group": "P6_3/mmc", "property": "Mössbauer parameters", "of": {"nucleus": "119Sn"}, "method": {"name": "r²SCAN", "program": "dft", "known_error": "In our tests its isomer shifts missed 27 measured ones by 0.12 mm/s on average, and its splittings were typically a quarter off, and too large for tin(II)."}, "notes": ["The parameters are for atoms at rest. Velocities are for the γ ray of 23.87 keV. The splitting has the sign of eQVzz, for the excited level's tabulated quadrupole moment Q of −132 mb (Stone, IAEA, INDC(NDS)-0833, 2021).", "The isomer shift is against CaSnO₃ or SnO₂, from the density at the nucleus by a straight line that is fitted to the measured shifts of 27 sites. How well it ranks similar crystals hasn't been tested.", "Spin–orbit coupling is left out, which can move the gradients at and beside Sn. In our tests it moved some heavy elements' by next to nothing, and Bi's in Bi₂Se₃ by over half."], "structure": {"cell": {"a": 4.228, "c": 8.053}, "sites": [["Cu", "4f", "1/3", "2/3", 0.6018], ["Ti", "2c", "1/3", "2/3", 0.25], ["Sn", "2a", 0, 0, 0]], "relaxed_in": "r²SCAN", "starting_structure": "a calculated one from the Alexandria database"}, "values": {"sites": {"Sn": {"isomer_shift_mm_per_s": 1.43, "quadrupole_splitting_mm_per_s": -0.38, "Vzz_1e21_V_per_m2": 4.61, "asymmetry": 0, "Vzz_axis": "along c"}}}, "ground_state": {"method": "r²SCAN", "program": "dft", "energy_above_hull_meV_per_atom": 69, "magnetic_order": "none"}, "notes_on_the_results": {"notes": ["By Löwdin's projections, Sn's valence shell holds 1.44 s and 3.51 p electrons, of which the p orbital along the axis of Vzz holds 1.12 electrons, and the two across it 1.19 each on average. These counts move charge from anions to cations, so they compare only between sites with like neighbours, and to about 0.03 electron. In our tests an imbalance of under 0.2 electron followed the gradient poorly. In a few test crystals an s electron was worth about +3.6 mm/s of shift, and a p electron −0.4."]}, "run_times": {"this_property": ["r²SCAN single point with electric field gradients (8 atoms, 3,610 k-points): 30 s on 16 vCPUs (Intel Xeon).", "r²SCAN single point with electric field gradients (8 atoms, 1,800 k-points): 45 s on 4 vCPUs (Intel Xeon).", "r²SCAN single point (8 atoms, 864 k-points): 37 s on 4 vCPUs (Intel Xeon).", "Together these used 13 vCPU-minutes."]}}